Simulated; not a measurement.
{"formula": "Ti7Al6", "space_group": "R-3m", "property": "a calculation that gave no result", "of": {"calculation": "magnetocrystalline anisotropy", "settings": {"functional": "r2SCAN", "self-consistent": false}}, "method": {"name": "magnetocrystalline anisotropy, for the crystal as relaxed in r²SCAN", "program": "dft"}, "notes": ["The remaining notes are on the crystal's structure and ground state.", "r²SCAN can give a metal moments that are too large, or that the real one lacks, and can choose the wrong order."], "structure": {"cell": {"a": 5.187, "c": 27.519}, "sites": [["Ti", "3a", 0, 0, 0], ["Ti", "6c", 0, 0, 0.1683], ["Ti", "6c", 0, 0, 0.3493], ["Ti", "6c", 0, 0, 0.4576], ["Al", "18h", 0.1652, 0.8348, 0.7457]], "relaxed_in": "r²SCAN", "starting_structure": "a calculated one from the Open Quantum Materials Database"}, "ground_state": {"method": "r²SCAN", "program": "dft", "energy_above_hull_meV_per_atom": 71, "magnetic_order": "ferrimagnetic"}, "notes_on_the_results": {"notes": ["The anisotropy is not settled, since the spins' response to spin–orbit coupling could not be solved."]}, "run_times": {"this_calculation": ["r²SCAN single point with force-theorem magnetic anisotropy, stopped by an error (13 atoms, 196 k-points, spin-polarised): 14 s on 16 vCPUs (AMD EPYC)."]}}